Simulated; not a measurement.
{"formula": "InCrO3", "space_group": "R-3", "property": "infrared spectrum", "method": {"name": "r²SCAN+U (U = 1 eV on Cr), from the harmonic vibrations at Γ and the Born charges, with those charges from Berry phases, and with the electronic permittivity in HSE06", "program": "dft", "known_error": "In our tests of r²SCAN on 200 measured infrared and Raman lines of 41 crystals, half of the frequencies were within 1.6% and nine in ten within 7%, soft ones worst, but no intensity was compared with a measurement; none of those tests was on a magnet."}, "notes": ["In our tests HSE06's electronic permittivity was 5% below the measured one in MnO, and 7 to 25% below PBEsol+U's in four oxides.", "By symmetry, the optical modes are 5Ag + 5Eg, seen in Raman spectra alone; and 4Au + 4Eu, seen in infrared spectra alone.", "Only a few kinds of bond are examined in naming a mode's motion, so it may also stretch others.", "The lines are at their harmonic, transverse frequencies. Stability away from Γ wasn't calculated. Intensities are areas, averaged over directions and for a mole of the formula as it's written. A relative one has the largest as 100, and is null where symmetry forbids the line. Brackets give the direction of the field that is absorbed. Only the main shares of the kinetic energy are given.", "The remaining notes are on the crystal's structure and ground state.", "In our tests on oxides, the gap in r²SCAN with a U missed measured ones by 0.5 eV on average, and was about as often too wide as too narrow.", "r²SCAN+U can choose the wrong magnetic order, or give one to a crystal that really has none."], "caution": "The crystal's structure or ground state is in some doubt; see the notes after the results.", "values": {"infrared_active_lines": 8, "strongest_line_cm-1": 466, "its_intensity_km_per_mol": 1996, "total_intensity_km_per_mol": 3720, "highest_polar_longitudinal_frequency_cm-1": 688, "lines": [{"frequency_cm-1": 145, "symmetry": "Ag", "relative_intensity": null, "raman_active": true, "kinetic_energy": "In 96%"}, {"frequency_cm-1": 196, "symmetry": "Eg", "relative_intensity": null, "raman_active": true, "kinetic_energy": "In 93%"}, {"frequency_cm-1": 217, "symmetry": "Eu (⊥ c)", "relative_intensity": 6, "raman_active": false, "kinetic_energy": "In 43%, Cr 41%, O 16%"}, {"frequency_cm-1": 245, "symmetry": "Au (∥ c)", "relative_intensity": 16, "raman_active": false, "kinetic_energy": "O 45%, In 42%", "motion": "stretches In–O"}, {"frequency_cm-1": 286, "symmetry": "Ag", "relative_intensity": null, "raman_active": true, "kinetic_energy": "Cr 92%"}, {"frequency_cm-1": 303, "symmetry": "Eg", "relative_intensity": null, "raman_active": true, "kinetic_energy": "O 92%"}, {"frequency_cm-1": 366, "symmetry": "Eg", "relative_intensity": null, "raman_active": true, "kinetic_energy": "Cr 88%"}, {"frequency_cm-1": 371, "symmetry": "Eu (⊥ c)", "relative_intensity": 7, "raman_active": false, "kinetic_energy": "O 92%", "motion": "stretches In–O"}, {"frequency_cm-1": 410, "symmetry": "Au (∥ c)", "relative_intensity": 4, "raman_active": false, "kinetic_energy": "O 54%, Cr 42%"}, {"frequency_cm-1": 411, "symmetry": "Ag", "relative_intensity": null, "raman_active": true, "kinetic_energy": "O 96%"}, {"frequency_cm-1": 456, "symmetry": "Eg", "relative_intensity": null, "raman_active": true, "kinetic_energy": "O 98%", "motion": "stretches Cr–O"}, {"frequency_cm-1": 466, "symmetry": "Eu (⊥ c)", "relative_intensity": 100, "raman_active": false, "kinetic_energy": "O 73%, Cr 26%", "motion": "stretches Cr–O"}, {"frequency_cm-1": 505, "symmetry": "Ag", "relative_intensity": null, "raman_active": true, "kinetic_energy": "O 96%", "motion": "stretches Cr–O and In–O"}, {"frequency_cm-1": 509, "symmetry": "Au (∥ c)", "relative_intensity": 36, "raman_active": false, "kinetic_energy": "O 80%, Cr 19%", "motion": "stretches Cr–O and In–O"}, {"frequency_cm-1": 554, "symmetry": "Eu (⊥ c)", "relative_intensity": 15, "raman_active": false, "kinetic_energy": "O 97%", "motion": "stretches In–O"}, {"frequency_cm-1": 593, "symmetry": "Au (∥ c)", "relative_intensity": 1, "raman_active": false, "kinetic_energy": "O 99%", "motion": "stretches Cr–O and In–O"}, {"frequency_cm-1": 600, "symmetry": "Eg", "relative_intensity": null, "raman_active": true, "kinetic_energy": "O 97%", "motion": "stretches In–O and Cr–O"}, {"frequency_cm-1": 654, "symmetry": "Ag", "relative_intensity": null, "raman_active": true, "kinetic_energy": "O 100%", "motion": "stretches In–O and Cr–O"}]}, "structure": {"cell": {"a": 5.242, "c": 14.137}, "sites": [["In", "6c", 0, 0, 0.1371], ["Cr", "6c", 0, 0, 0.3445], ["O", "18f", 0.0219, 0.3091, 0.255]], "relaxed_in": "r²SCAN+U (U = 1 eV on Cr)", "starting_structure": "a calculated one from the Alexandria database"}, "ground_state": {"method": "r²SCAN+U", "program": "dft", "energy_above_hull_meV_per_atom": 42, "magnetic_order": "ferromagnetic", "kind_of_order_is_decided_in_this_method": false}, "notes_on_the_results": {"notes": ["The Born charges, as means over directions and each element's atoms, are 3.48 for In, 3.14 for Cr and −2.21 for O. A line's dipole needn't follow from the mean Born charges, since their principal values run from −2.71 to −1.41 for O.", "The remaining notes are on the crystal's structure and ground state.", "The magnetic order is undecided, since the lowest states are too close to rank with confidence.", "The gap depends on the order: in r²SCAN+U and on the same k-points, another state, with opposed spins and no net moment, has a gap that is 0.29 eV wider."]}, "run_times": {"this_property": ["r²SCAN+U finite-difference Γ-point phonons with their ground state (10 atoms, 5×5×5 k-mesh, spin-polarised): 87 s on 16 vCPUs (Intel Xeon).", "r²SCAN+U single point with Berry-phase polarisation (10 atoms, 6×6×6 k-mesh, spin-polarised): 19 s on 4 vCPUs (Intel Xeon).", "r²SCAN+U single point with Berry-phase polarisation, 10 runs (10 atoms, 6×6×6 k-mesh, spin-polarised): 11 to 25 s each on 16 vCPUs, summing to 2.8 min.", "HSE06 single point (10 atoms, 50 k-points, spin-polarised): 14 s on 16 vCPUs (Intel Xeon).", "HSE06 DFPT permittivity and Born charges with their ground state (10 atoms, 50 k-points, further k-points of its own for the field's response, spin-polarised): 2.2 min on 16 vCPUs (Intel Xeon).", "Together these used 1.8 vCPU-hours."]}}